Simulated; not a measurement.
{"formula": "BN", "space_group": "F-43m", "property": "a dopant's or impurity's charge states, levels and formation energy", "of": {"defect": "interstitial Ni"}, "series": ["Guests between the atoms in BN (F-43m)", "Ni between the atoms in different crystals"], "results": {"r²SCAN": {"method": {"name": "r²SCAN supercell at one k-point, searched from several starting structures in PBEsol, with more supplied afterwards, corrected for its size, and set against HSE06's band edges, with the energies of the states that are stable or nearly so from a larger supercell of 280 atoms", "program": "VASP 6.6.1 for the supercells and the alignment of the band edges, and our DFT code for the host's permittivities, gap in HSE06 and competing phases, with our own scripts for the search, the relaxations and the size correction", "known_error": "As it's run here, against 10 measured levels of interstitials (all in Si or Ge), this method was 0.08 eV off on average, or 7% of the gap (18% at worst), where guessing mid-gap is 27% off. Any that it didn't find in the gap (2) count as at its edge. That passed our mark. The tests of the method as it's run here weren't blind: the calculation, and our rules for which values count, were refined after results on those cases had been seen, though nothing was fitted to them. Formation energies were checked only for 8 interstitial 3d metals in Si, and were 0.43 eV (16%) from measured ones on average, and mostly too low.", "formation_energies": "They are VASP's, all lowered by 0.17 eV, which is our DFT code's difference from it on single points at a charge of 0, each with its own elements. That is because VASP's PAW files here are lighter."}, "values": {"host_band_gap_in_HSE06_eV": 5.79, "stable_charges": [2, 1, 0, -2], "transition_levels": [{"charges": "+2/+1", "above_valence_band_eV": 1.68, "below_conduction_band_eV": 4.11}, {"charges": "+1/0", "above_valence_band_eV": 2.02, "below_conduction_band_eV": 3.77}, {"charges": "0/-2", "above_valence_band_eV": 5.56, "below_conduction_band_eV": 0.23}], "formation_energy_with_fermi_level_at_valence_band_top_eV": {"+3": 9.22, "+2": 8.75, "+1": 10.43, "0": 12.45, "-1": 18.47, "-2": 23.57}, "formation_energy_with_fermi_level_in_mid_gap_eV": 12.45, "growth_for_these_energies": {"favours_the_defect": "most", "chemical_potentials_from_elements_at_0_K_eV": {"Ni": 0.0}, "in_equilibrium_with": ["elemental Ni"]}, "unpaired_electrons": {"+2": 2, "+1": 1, "0": 0, "-2": 0}, "capture_of_a_carrier": {"charge_before": 1, "captures": "electron", "zero_phonon_line_eV": 3.77, "relaxation_energy_eV": 1.19, "mean_phonon_energy_meV": 85, "huang_rhys_factor": 14.1, "classical_barrier_to_nonradiative_capture_eV": 1.39, "emission_peak_if_radiative_eV": 2.58, "emission_width_at_300_K_eV": 0.78}}, "bader_charges": {"method": "Bader's partition of r²SCAN's density in our DFT code, on VASP's structures and spins, in units of e. They are usually much smaller than formal charges.", "doubt": "For this defect, or for many in silicon, our DFT code warned of the partition, or left some electrons in basins without a nucleus. So all these charges may be far off.", "by_the_cell's_charge": {"+2": {"guest": 0.83, "nearest_neighbours": [{"element": "B", "count": 4, "mean_charge": 2.13, "in_the_perfect_crystal": 2.26}, {"element": "N", "count": 6, "mean_charge": -2.07, "in_the_perfect_crystal": -2.26}]}, "+1": {"guest": 0.32, "nearest_neighbours": [{"element": "B", "count": 2, "mean_charge": 2.06, "in_the_perfect_crystal": 2.26}, {"element": "N", "count": 4, "mean_charge": -2.03, "in_the_perfect_crystal": -2.26}]}, "0": {"guest": 0.21, "nearest_neighbours": [{"element": "B", "count": 5, "mean_charge": 2.13, "in_the_perfect_crystal": 2.26}, {"element": "N", "count": 4, "mean_charge": -2.13, "in_the_perfect_crystal": -2.26}]}, "−2": {"guest": 0.45, "nearest_neighbours": [{"element": "B", "count": 1, "mean_charge": 1.36, "in_the_perfect_crystal": 2.26}, {"element": "N", "count": 4, "mean_charge": -2.2, "in_the_perfect_crystal": -2.26}]}}}, "second_code": {"method": "Our DFT code repeated the stable states in r²SCAN as single points on VASP's structures and spins, with its own PAW files and its own energies of the elements. It then searched each for a lower electronic state, with the spin free and the atoms held. The structures, the band edges, any change in a larger supercell and any hydrogen-like estimate are taken from the first calculation, so those aren't checked.", "levels_above_valence_band": {"(+2/+1)": {"VASP_eV": 1.68, "dft_eV": 1.67, "difference_as_percent_of_the_gap": -0.1}, "(+1/0)": {"VASP_eV": 2.02, "dft_eV": 2.03, "difference_as_percent_of_the_gap": 0.2}, "(0/−2)": {"VASP_eV": 5.56, "dft_eV": 5.54, "difference_as_percent_of_the_gap": -0.3}}, "formation_energy_from_the_elements_in_mid_gap": {"VASP_eV": 12.62, "dft_eV": 12.45, "difference_as_percent": -1.4}, "search_by_charge": {"+2": "It found no state more than 0.05 eV lower.", "+1": "It found no state more than 0.05 eV lower.", "0": "It found no state more than 0.05 eV lower.", "−2": "It found no state more than 0.05 eV lower."}}, "g0w0": {"method": "Our DFT code ran G₀W₀ from r²SCAN, without spin–orbit coupling, on the host's own cell, with a k-mesh of 6×6×6, and on the defect's closed shells, with the supercell's 128 sites and one k-point. A closed shell's quasiparticle gives the level with the atoms held, and our own code corrects that for the cell's size, taking its charge as a point. VASP's energy of the relaxation that follows is added where an electron leaves, and subtracted where one arrives. A level that takes several electrons at once is the mean of its steps. These levels weren't converged in the cell's size or checked against measurements, and a d or f level can depend strongly on the functional from which G₀W₀ starts.", "host's_gap_eV": 6.64, "levels": {"(+1/0)": {"r²SCAN's_level_as_percent_of_HSE06's_gap": 35, "G₀W₀'s_level_above_its_valence_band_eV": 2.33, "as_percent_of_its_gap": 35, "steps": [{"from_charge": 0, "to_charge": 1, "G₀W₀'s_level_with_the_atoms_held_eV": 1.7, "r²SCAN's_relaxation_energy_eV": 0.68, "change_in_a_larger_supercell_eV": -0.05}]}, "(0/−2)": {"r²SCAN's_level_as_percent_of_HSE06's_gap": 96, "G₀W₀'s_level_above_its_valence_band_eV": 6.11, "as_percent_of_its_gap": 92, "steps": [{"from_charge": 0, "to_charge": -1, "G₀W₀'s_level_with_the_atoms_held_eV": 7.32, "r²SCAN's_relaxation_energy_eV": 0.59, "change_in_a_larger_supercell_eV": -0.08}, {"from_charge": -2, "to_charge": -1, "G₀W₀'s_level_with_the_atoms_held_eV": 5.01, "r²SCAN's_relaxation_energy_eV": 0.88, "doubt": "Relaxed from its copy nearest the initial structure, the final state lies 0.09 eV higher in this supercell, so the relaxation energy is unsure by at least that difference.", "change_in_a_larger_supercell_eV": -0.31}]}}}}, "HSE06": {"method": {"name": "HSE06 supercell at one k-point, with the atoms relaxed from where r²SCAN left them after a search in PBEsol, and from the structures that were supplied afterwards, and corrected for its size, with r²SCAN's changes of energy in a larger supercell of 280 atoms", "program": "Our DFT code, after the semilocal runs in VASP 6.6.1, with our own scripts for the search, the relaxations and the size correction", "known_error": "As it's run here, against 9 measured levels of interstitials (all in Si or Ge), this method was 0.13 eV off on average, or 12% of the gap (28% at worst), where guessing mid-gap is 26% off. Any that it didn't find in the gap (2) count as at its edge. That missed our pass mark, since it lacked over a fifth of the levels. It gave no value for 1 more. The tests of the method as it's run here weren't blind: the calculation, and our rules for which values count, were refined after results on those cases had been seen, though nothing was fitted to them."}, "values": {"host_band_gap_eV": 5.79, "stable_charges": [2, 1, 0, -2], "transition_levels": [{"charges": "+2/+1", "above_valence_band_eV": 1.66, "below_conduction_band_eV": 4.13}, {"charges": "+1/0", "above_valence_band_eV": 1.92, "below_conduction_band_eV": 3.87}, {"charges": "0/-2", "above_valence_band_eV": 5.45, "below_conduction_band_eV": 0.34}], "capture_of_a_carrier": {"charge_before": 1, "captures": "electron", "zero_phonon_line_eV": 3.87, "relaxation_energy_eV": 1.24, "mean_phonon_energy_meV": 87, "huang_rhys_factor": 14.3, "classical_barrier_to_nonradiative_capture_eV": 1.4, "emission_peak_if_radiative_eV": 2.63, "emission_width_at_300_K_eV": 0.8}}}, "DD-RSH-CAM": {"method": {"name": "DD-RSH-CAM supercell at one k-point, with the atoms relaxed from where r²SCAN left them after a search in PBEsol, and from the structures that were supplied afterwards, and corrected for its size, with r²SCAN's changes of energy in a larger supercell of 280 atoms", "program": "Our DFT code, after the semilocal runs in VASP 6.6.1, with our own scripts for the search, the relaxations and the size correction", "known_error": "As it's run here, against 9 measured levels of interstitials (all in Si or Ge), this method was 0.23 eV off on average, or 20% of the gap (54% at worst), and mostly too high, where guessing mid-gap is 26% off. Any that it didn't find in the gap (2) count as at its edge. That missed our pass mark, since it lacked over a fifth of the levels. It gave no value for 1 more. The tests of the method as it's run here weren't blind: the calculation, and our rules for which values count, were refined after results on those cases had been seen, though nothing was fitted to them."}, "values": {"host_band_gap_eV": 6.54, "stable_charges": null, "transition_levels": [{"charges": "+2/0", "above_valence_band_eV": null, "below_conduction_band_eV": null}, {"charges": "0/-2", "above_valence_band_eV": 5.86, "below_conduction_band_eV": 0.68}]}}}, "agreement": "The functionals r²SCAN and HSE06 agree that this defect can turn positive (a donor level) or negative (an acceptor level), and that it is stable at a charge of +2, +1, 0 and −2. A level counts here however deep it is, and needn't dope the crystal. The defect has no settled list of charges in DD-RSH-CAM. Of the levels that can be compared, (0/−2) differs most: r²SCAN, HSE06 and DD-RSH-CAM put it 96%, 94% and 90% of the way up their gaps, and differ by 6% of the gap. Levels that aren't settled in DD-RSH-CAM are left out of this comparison, and may differ more. These results aren't independent: they share the structures that were supplied, the hybrids otherwise start from r²SCAN's structures and spins, or from each other's, and try no other charge, and r²SCAN takes HSE06's band edges.", "formation_energy_from_the_elements_in_mid_gap": {"about": "The guest comes from its element at 0 K, and any atom that it replaces returns to its own, so no compound limits their chemical potentials. The Fermi level is in the middle of HSE06's gap, and each method has its own lowest charge there. The elements have r²SCAN's structures and magnetic orders in each method, but for weak moments and moves worth under 0.05 eV, and any change that r²SCAN found in a larger supercell is added in each. Unless it's noted otherwise, the r²SCAN and rev-vdW-DF2 values are VASP's, shifted by our DFT code's difference from it on single points in r²SCAN. The HSE06 value comes from the same code and supercells as its levels, with no dispersion forces. The rev-vdW-DF2 value comes from single points in VASP on r²SCAN's structures and spins, at each charge within 0.5 eV of the lowest in r²SCAN. HSE06's and rev-vdW-DF2's formation energies haven't been checked against measurements. HSE06's value rests on elemental Ni, and a hybrid is poorly suited to a magnetic metal.", "r²SCAN": {"program": "VASP, shifted towards our DFT code", "charge": 0, "energy_eV": 12.45}, "HSE06": {"program": "our DFT code", "charge": 0, "energy_eV": 12.06, "by_charge_with_fermi_level_at_valence_band_top_eV": {"+2": 8.48, "+1": 10.14, "0": 12.06, "−2": 22.96}}, "rev-vdW-DF2": {"program": "VASP, shifted towards our DFT code", "charge": 0, "energy_eV": 12.17}, "agreement": {"on_the_sign": "they agree", "spread_eV": 0.39, "spread_as_percent_of_the_mean_size": 3}}, "explaining_quantities": {"about": "These are for the first supercell, and the charges that came out stable, except those whose energy is only an estimate. Each functional relaxes from the last one's structure, and stops once it's predicted to gain under 8 meV more (16 in r²SCAN, after its first step), so distances may be a few hundredths of an Å off its own minimum, or still the last one's. One k-point can split bonds that should be equal, by as much as 6% for a soft centre in a narrow gap, and so a splitting of that size doesn't show a real distortion. A guest's move off its site may be false too. Orbitals are Kohn–Sham ones at the supercell's one k-point, which misses the band edges, and count from that functional's own valence-band top with no correction for the cell's charge, so they aren't transition levels. The nearest atoms needn't all be bonded.", "host_band_edges_on_r²SCAN's_structure_with_the_mean_potentials_aligned": {"r²SCAN": {"valence_band_top_eV": 0.0, "conduction_band_bottom_eV": 4.98}, "HSE06": {"valence_band_top_eV": -0.7, "conduction_band_bottom_eV": 5.09}}, "host_static_permittivity_in_r²SCAN_principal_values": [6.9, 6.9, 6.9], "r²SCAN": {"moments_and_shares": "within VASP's atomic spheres", "by_charge": {"+2": {"no_atom_moved_in_this_functional": true, "nearest_atoms_Å": {"B": [1.79, 1.79, 1.79, 1.79], "N": [1.9, 1.9, 1.9, 1.9, 1.91, 1.91]}, "largest_move_of_a_host_atom_Å": 0.23, "the_cell's_moment_μB": 2, "moment_on_the_guest_μB": 1.23, "highest_filled_orbital": {"eV": -0.22, "percent_on_the_guest": 16}, "lowest_empty_orbital": {"eV": 1.73, "percent_on_the_guest": 67}}, "+1": {"nearest_atoms_Å": {"N": [1.62, 1.8, 1.81, 1.97], "B": [1.79, 1.8, 2.02]}, "largest_move_of_a_host_atom_Å": 0.46, "the_cell's_moment_μB": 1, "moment_on_the_guest_μB": 0.39, "highest_filled_orbital": {"eV": 0.66, "percent_on_the_guest": 61}, "lowest_empty_orbital": {"eV": 2.32, "percent_on_the_guest": 46}}, "0": {"nearest_atoms_Å": {"N": [1.71, 1.75, 1.82, 1.92], "B": [1.78, 1.85, 1.92, 1.99, 2.06]}, "largest_move_of_a_host_atom_Å": 0.34, "the_cell's_moment_μB": 0, "highest_filled_orbital": {"eV": 1.49, "percent_on_the_guest": 57}, "lowest_empty_orbital": {"eV": 5.66, "percent_on_the_guest": 11}}, "-2": {"no_atom_moved_in_this_functional": true, "nearest_atoms_Å": {"N": [1.78, 1.8, 1.9, 1.9], "B": [1.79]}, "largest_move_of_a_host_atom_Å": 2.05, "the_cell's_moment_μB": 0, "highest_filled_orbital": {"eV": 3.54, "percent_on_the_guest": 71}, "lowest_empty_orbital": {"eV": 5.77, "percent_on_the_guest": 21}}}}, "HSE06": {"moments_and_shares": "Hirshfeld's and Voronoi's, in our DFT code", "by_charge": {"+2": {"nearest_atoms_Å": {"B": [1.79, 1.79, 1.8, 1.8], "N": [1.89, 1.9, 1.9, 1.9, 1.9, 1.9]}, "largest_move_of_a_host_atom_Å": 0.24, "the_cell's_moment_μB": 2, "moment_on_the_guest_μB": 1.35, "highest_filled_orbital": {"eV": -0.31, "percent_on_the_guest": 2}, "lowest_empty_orbital": {"eV": 3.27, "percent_on_the_guest": 60}}, "+1": {"nearest_atoms_Å": {"N": [1.61, 1.79, 1.8, 1.99], "B": [1.79, 1.8]}, "largest_move_of_a_host_atom_Å": 0.45, "the_cell's_moment_μB": 1, "moment_on_the_guest_μB": 0.51, "highest_filled_orbital": {"eV": 0.39, "percent_on_the_guest": 21}, "lowest_empty_orbital": {"eV": 3.7, "percent_on_the_guest": 39}}, "0": {"nearest_atoms_Å": {"N": [1.7, 1.74, 1.81, 1.94], "B": [1.78, 1.84, 1.92, 2.01, 2.08]}, "largest_move_of_a_host_atom_Å": 0.35, "the_cell's_moment_μB": 0, "highest_filled_orbital": {"eV": 1.29, "percent_on_the_guest": 38}, "lowest_empty_orbital": {"eV": 6.5, "percent_on_the_guest": 4}}, "-2": {"nearest_atoms_Å": {"B": [1.78], "N": [1.78, 1.8, 1.91, 1.92]}, "largest_move_of_a_host_atom_Å": 2.05, "the_cell's_moment_μB": 0, "highest_filled_orbital": {"eV": 3.31, "percent_on_the_guest": 54}, "lowest_empty_orbital": {"eV": 6.65, "percent_on_the_guest": 6}}}}, "DD-RSH-CAM": {"moments_and_shares": "Hirshfeld's and Voronoi's, in our DFT code", "by_charge": {"+2": {"is_settled": false, "nearest_atoms_Å": {"B": [1.8, 1.8, 1.8, 1.8], "N": [1.89, 1.9, 1.9, 1.9, 1.9, 1.9]}, "largest_move_of_a_host_atom_Å": 0.24, "the_cell's_moment_μB": 2, "moment_on_the_guest_μB": 1.53, "highest_filled_orbital": {"eV": -0.34, "percent_on_the_guest": 0}, "lowest_empty_orbital": {"eV": 5.72, "percent_on_the_guest": 56}}, "0": {"is_settled": false, "nearest_atoms_Å": {"N": [1.69, 1.74, 1.81, 2.04], "B": [1.75, 1.8, 1.9, 2.09]}, "largest_move_of_a_host_atom_Å": 0.39, "the_cell's_moment_μB": 0, "highest_filled_orbital": {"eV": 1.13, "percent_on_the_guest": 36}, "lowest_empty_orbital": {"eV": 7.25, "percent_on_the_guest": 4}}, "-2": {"is_settled": false, "nearest_atoms_Å": {"N": [1.78, 1.79, 1.91, 1.93], "B": [1.8]}, "largest_move_of_a_host_atom_Å": 2.08, "the_cell's_moment_μB": 0, "highest_filled_orbital": {"eV": 3.02, "percent_on_the_guest": 40}, "lowest_empty_orbital": {"eV": 7.48, "percent_on_the_guest": 3}}}}}, "structure": {"host": {"relaxed_in": "r²SCAN", "relaxed_by": "our DFT code", "cell": {"a": 3.61}, "sites": [["B", "4a", 0, 0, 0], ["N", "4c", 0.25, 0.25, 0.25]], "starting_structure": "a measured one from the Crystallography Open Database"}, "defect_in_r²SCAN": {"supercell_vectors_Å": [[-7.219, 0.0, 7.219], [0.0, 7.219, 7.219], [-7.219, 7.219, 0.0]], "the_16_nearest_atoms_from_the_guest_by_charge_Å": {"+2": [["B", -1.03, 1.04, -1.03], ["B", 1.03, -1.05, -1.02], ["B", 1.04, 1.02, 1.04], ["B", -1.03, -1.03, 1.05], ["N", 0.0, 0.0, -1.9], ["N", -1.9, 0.0, 0.01], ["N", 1.9, 0.0, 0.01], ["N", 0.0, 1.9, 0.0], ["N", 0.01, -1.91, 0.0], ["N", 0.0, 0.0, 1.91], ["B", 0.92, 0.92, -2.74], ["B", -0.92, -0.93, -2.74], ["B", -2.74, -0.92, -0.92], ["B", 2.74, 0.92, -0.92], ["B", 0.92, 2.74, -0.92], ["B", -2.74, 0.92, 0.93]], "+1": [["N", 0.68, -0.64, 1.32], ["B", -0.44, -1.72, -0.19], ["N", -1.31, -0.65, -1.04], ["B", 1.73, 0.46, -0.18], ["N", 0.66, 1.33, -1.03], ["N", -1.23, 1.26, 0.89], ["B", -0.27, 0.3, 1.98], ["B", -0.3, 0.31, -1.98], ["B", -2.18, 0.32, -0.03], ["B", -0.3, 2.2, -0.03], ["N", 0.6, -2.44, -0.97], ["N", 2.45, -0.59, -0.97], ["B", 1.51, -1.49, -1.85], ["N", -1.22, -2.43, 0.86], ["N", 2.45, 1.24, 0.87], ["N", 0.61, -0.59, -2.77]], "0": [["N", 1.23, -0.82, 0.86], ["N", -1.06, 1.27, 0.56], ["B", 0.26, -0.02, 1.76], ["N", -0.9, -0.86, -1.32], ["B", -0.04, -1.81, -0.37], ["N", 0.99, 1.09, -1.23], ["B", -1.89, 0.23, -0.23], ["B", 1.98, 0.12, -0.2], ["B", 0.0, 2.05, -0.27], ["B", 0.06, 0.13, -2.15], ["N", -0.82, -0.79, 2.49], ["N", -0.85, -2.6, 0.63], ["B", -1.73, -1.66, 1.54], ["N", -2.67, -0.76, 0.65], ["N", 1.0, 1.05, 2.5], ["N", 0.97, -2.59, -1.18]], "-2": [["N", -0.78, -1.18, 1.1], ["B", -1.5, 0.87, 0.44], ["N", -0.64, 1.09, -1.28], ["N", 1.3, 0.98, 0.99], ["N", 1.25, -1.03, -1.0], ["B", -1.49, 0.02, -1.86], ["B", -1.54, -1.88, 0.03], ["B", -1.33, 2.07, -0.35], ["B", 0.3, 1.76, 1.76], ["B", -1.58, -0.23, 1.94], ["B", 0.29, -1.84, -1.8], ["B", 0.26, -1.89, 1.82], ["B", 0.34, 1.83, -1.95], ["B", 2.08, 1.76, 0.0], ["B", 2.07, -0.01, 1.78], ["B", 2.06, -0.07, -1.81]]}}}, "notes": {"on all the methods": ["Charges from +4 to −2 were calculated, in a supercell of 128 atoms whose images lie 10.2 Å apart. There, at one mean-value k-point, away from Γ, VASP relaxed 118 defect structures with PBEsol, and then, with r²SCAN, the best at each charge that the defect held. A relaxation stops, often at its first step in the second functional, once it is predicted to gain under 4 meV more in the first or 8 meV in the second (16 after its first step), and that gain is counted. One that runs out of steps may have up to 50 meV left. The size correction (after Kumagai and Oba) uses a static permittivity of 6.9. Of the structures in PBEsol, 72 began from random places, at charges of +3, +2, +1, 0, −1 and −2. Where PBEsol left other forms near the best there, the lowest few were relaxed in r²SCAN too. Last, seven in PBEsol began from the best structure of a nearby charge. That stage, with its finds carried to nearby charges, lowered the first supercell's own state by 0.09 eV at +1 and 0.51 eV at −2. After all that, one more structure was supplied, since other runs of ours suggested a lower state or a further stable charge. At −2 there was one that we had relaxed from a structure of a separate search of ours for the same defect, in which learned potentials proposed the starting structures and r²SCAN relaxed them in a wider supercell. That one was relaxed in r²SCAN in the first supercell and, if it was sound there, in the larger one, which decides. That lowered r²SCAN's own state by 0.16 eV at −2. No such find was supplied at other charges, whose changes in the larger supercell stay as they were.", "But for what was supplied, only its likeliest places and some random ones were calculated, so a lower one may have been missed.", "A guest that takes a host atom's site, and leaves that atom between the others, can count as this defect too, but the search often misses such forms. The values aren't compared with those of the two as separate defects, which may cost less.", "At a charge of −2 it has in effect taken one B's site in the first supercell, so the atom without a site is the host's.", "At a charge of −2 the larger supercell changed the energy by far more than is usual, so the two cells may have relaxed to different structures, and the energies and levels there are less sure.", "Only the nearest neighbours are listed, so longer bonds may be left out.", "Every value leaves out spin–orbit coupling, which in r²SCAN hardly changes the host's gap.", "The host was relaxed with its symmetry kept. On a coarser k-mesh that both codes took, VASP's gap with the supercell's PAW files differs from our DFT code's in HSE06 by −0.008 eV (−0.1%), and in DD-RSH-CAM by −0.005 eV (−0.1%).", "DD-RSH-CAM's share of exact exchange comes from the electronic permittivity in r²SCAN, and wasn't made self-consistent. Fitted to the screening in the random-phase approximation on r²SCAN's bands, its inverse range is 1.65 Å⁻¹.", "The search can still miss a lower structure. In 91 settled defects of a random sample, twelve further random starting structures at each charge that they held lowered the least energy at some Fermi level by over 0.1 eV in 11, in r²SCAN's first supercell. The median of those falls was 0.4 eV (17% of the gap), and the largest 1.9 eV. Counting unstable charges too, 27 of 424 states fell by over 0.1 eV. This record's values include no such further random structures.", "At a charge of +1, the stage with random starts replaced the search's earlier state, for a gain of under 0.5 eV. That earlier state didn't go on to any larger supercell or hybrid, where it could be the lower. ", "To scale any error here, 0.1 eV is 1.7% of this crystal's gap in HSE06. The tests and other runs of ours that the methods' notes cite mostly used earlier builds of the programs."], "on r²SCAN": ["Aligned by the mean electrostatic potential, HSE06's valence-band top lies 0.70 eV below r²SCAN's, and its conduction-band bottom 0.11 eV above r²SCAN's, whose gap is 4.98 eV with the supercell's settings. Unless it is said below, a deep level stays put while those edges move, so its depth changes by that edge's shift.", "With r²SCAN, VASP also relaxed the states that are stable or nearly so in a larger supercell, of 280 atoms whose images lie 13.0 Å apart, and corrected them likewise. That changed their energies by −0.16 eV at +2, −0.20 eV at +1, −0.25 eV at 0, −0.34 eV at −1 and −0.65 eV at −2. The results include those changes, while the structures and the relaxation that follows a capture are the first cell's. Any other charge takes the change of the nearest one that was repeated. Counting from the valence-band top, the first cell alone gave (+2/+1) at 1.72 eV; (+1/0) at 2.07 eV; (0/−2) at 5.76 eV. A still larger cell might move (0/−2) and the formation energy by up to as much again, either way.", "The level (0/−2) takes more than one electron at once (negative U), and there the charge −1 lies 0.46 eV higher.", "At a charge of +2, with two unpaired electrons and 67% of the atoms' spin on one Ni, it has 4 B at 1.79 Å and 6 N at 1.90 Å. At a charge of +1, with one unpaired electron and 77% of the atoms' spin on one Ni and one N, it has 4 N at 1.62 to 1.97 Å and 2 B at 1.79 Å. At a charge of 0, it has 4 N at 1.71 to 1.92 Å and 5 B at 1.78 to 2.06 Å. At a charge of −2, it has 4 N at 1.78 to 1.90 Å and 1 B at 1.79 Å, and one B atom has moved 2.1 Å away from it.", "At a charge of +1 the defect can capture an electron from the conduction-band bottom, which frees 3.77 eV. The atoms then move, by 2.6 amu^½ Å in mass-weighted distance, and give 1.19 eV to phonons, so the emission peaks at 2.58 eV. Of that relaxation, 0.17 eV is the correction for the cell's size, mostly for the ions' polarisation beyond it. The motion and its forces are only those within the cell. By the forces that set off that motion, the phonons' mean energy is 85 meV, and so the Huang–Rhys factor is 14. That makes the band 0.75 eV wide at half its height in the cold, and 0.78 eV at 300 K. The two states' parabolas cross 1.4 eV up, which is the classical barrier to capture without light. Any error in HSE06's gap passes into these energies. Stiff modes rule the phonons' mean energy, so the Huang–Rhys factor is a lower bound. This isn't the light of a transition within Ni's own d or f shells, which wasn't calculated. In our tests of an earlier version of this method in GaN, emission peaks were 0.15 to 0.9 eV too low, or 4 to 26% of its gap.", "Where Ni has a partly filled d or f shell, its levels are less sure, since r²SCAN misplaces such a shell. That near the conduction-band bottom, and at so high a charge, (0/−2) may not lie in the gap at all, given the error of the correction for the cell's size.", "With the Fermi level at the valence-band top, the formation energy is 10.33 eV at a charge of +4. By these runs that charge is never stable, and in a larger cell the defect may not keep it.", "The size correction reaches 3.2 eV in the first supercell, so the energy at a charge of +3 and +2 is less sure. HSE06 often makes so wide a gap too narrow, by a few tenths of an eV or, in the widest, by over 2 eV, so levels may lie further from one edge or both than is given, and one just inside the true gap may be missed. The edges' error also passes into the formation energies of charged states, and of those with a shallow or localised carrier.", "The chemical potentials rest on energies at 0 K in r²SCAN, by our DFT code, of the elements, the host and any competing phases, each relaxed within its symmetry and searched for lower magnetic states in small cells. Those phases were picked from lists of known and predicted crystals by earlier calculations and learned potentials' estimates, so one may have been missed. Unmeasured cells that seem to be only the host with a little of the guest weren't counted."], "on HSE06": ["Our DFT code then relaxed the perfect cell and nine of the defect's structures in HSE06, on the same lattice. The perfect cell's atoms hardly moved. The valence-band top is the perfect cell's highest level, moved by HSE06's step from its k-point to the true top, and the gap of 5.8 eV is HSE06's by our DFT code.", "At each structure's end our DFT code searched for a lower electronic state, with the net spin free. The atoms were held in that search, so it can miss a state that is lower only once they have moved. For the states that count it found none more than 0.03 eV lower.", "Last, this hybrid relaxed the defect straight from each supplied structure. At −2 that gave the state that counts, whose gain on relaxing is from there.", "With r²SCAN, VASP also relaxed the states that are stable or nearly so in a larger supercell, of 280 atoms whose images lie 13.0 Å apart, and corrected them likewise. That changed their energies by −0.16 eV at +2, −0.20 eV at +1, −0.25 eV at 0, −0.34 eV at −1 and −0.65 eV at −2. HSE06 wasn't run in that cell, and its energies at those charges are given the same changes. A still larger cell might move a level by up to as much again, either way. Any other charge takes the change of the nearest one that was repeated.", "As the Fermi level rises through the gap, the defect's charge goes from +2 to +1, then 0, then −2. (+2/+1) lies 1.66 eV above the valence-band top and 4.13 eV below the conduction-band bottom. (+1/0) lies 1.92 eV above the valence-band top and 3.87 eV below the conduction-band bottom. (0/−2) lies 5.45 eV above the valence-band top and 0.34 eV below the conduction-band bottom. It takes more than one electron at once (negative U), and there the charge −1 lies 0.52 eV higher.", "Counting from the valence-band top, the study from r²SCAN's energies, in the same gap, has (+2/+1) at 1.68 eV; (+1/0) at 2.02 eV; (0/−2) at 5.56 eV.", "At a charge of +2, with two unpaired electrons and 68% of the atoms' spin on one Ni, it has 4 B at 1.80 Å and 6 N at 1.90 Å. At a charge of +1, with one unpaired electron and 81% of the atoms' spin on one Ni and one N, it has 3 N at 1.61 to 1.80 Å and 2 B at 1.79 Å. At a charge of 0, it has 4 N at 1.70 to 1.94 Å and 4 B at 1.78 to 2.01 Å. At a charge of −2, it has 1 B at 1.78 Å and 4 N at 1.78 to 1.92 Å, and one B atom has moved 2.1 Å away from it.", "The defect's own relaxation in HSE06 gained 0.06 eV at +4, 0.02 eV at +3, 0.01 eV at +2, 0.02 eV at +1, 0.03 eV at 0, 0.03 eV at −1 and 0.01 eV at −2.", "At a charge of +1 the defect can capture an electron from the conduction-band bottom, which frees 3.87 eV. The atoms then move, by 2.5 amu^½ Å in mass-weighted distance, and give 1.24 eV to phonons, so the emission peaks at 2.63 eV. Of that relaxation, 0.17 eV is the correction for the cell's size, mostly for the ions' polarisation beyond it. The motion and its forces are only those within the cell. By the forces that set off that motion, the phonons' mean energy is 87 meV, and so the Huang–Rhys factor is 14. That makes the band 0.77 eV wide at half its height in the cold, and 0.80 eV at 300 K. The two states' parabolas cross 1.4 eV up, which is the classical barrier to capture without light. Any error in HSE06's gap passes into these energies. Stiff modes rule the phonons' mean energy, so the Huang–Rhys factor is a lower bound. This isn't the light of a transition within Ni's own d or f shells, which wasn't calculated. This hybrid's light, as it's calculated here, wasn't checked against measurement.", "Where Ni has a partly filled d or f shell, its levels are less sure, since its starting structures and spins come mostly from semilocal functionals, and a hybrid too can misplace such a shell.", "HSE06 often makes so wide a gap too narrow, by a few tenths of an eV or, in the widest, by over 2 eV, so levels may lie further from one edge or both than is given, and one just inside the true gap may be missed.", "The search can miss holes that are trapped on separate anions, and the hybrid was given a further start for them only where its notes say so, on one choice of atoms. So a state with several holes may lie lower than any here, by some tenths of an eV or more, which would move or add levels on the valence band's side."], "on DD-RSH-CAM": ["Our DFT code then relaxed the perfect cell and nine of the defect's structures in DD-RSH-CAM, on the same lattice. The perfect cell's atoms hardly moved. The valence-band top is the perfect cell's highest level, moved by DD-RSH-CAM's step from its k-point to the true top, and the gap of 6.5 eV is DD-RSH-CAM's by our DFT code. DD-RSH-CAM's share of exact exchange falls from 100% at short range to 22% at long range, which is the inverse of the crystal's electronic permittivity, and is half way between at 0.3 Å.", "At a charge of +1 the relaxation missed a lower structure, that of the next charge, so its levels aren't settled.", "At each structure's end our DFT code searched for a lower electronic state, with the net spin free. The atoms were held in that search, so it can miss a state that is lower only once they have moved. At a charge of +4 the state that counts is that search's, with opposed moments and no net spin, and lies 0.43 eV below the state with no net spin from which the search began, which is part of its gain on relaxing.", "Last, this hybrid relaxed the defect straight from each supplied structure. At −2 that gave the state that counts, whose gain on relaxing is from there.", "With r²SCAN, VASP also relaxed the states that are stable or nearly so in a larger supercell, of 280 atoms whose images lie 13.0 Å apart, and corrected them likewise. That changed their energies by −0.16 eV at +2, −0.20 eV at +1, −0.25 eV at 0, −0.34 eV at −1 and −0.65 eV at −2. DD-RSH-CAM wasn't run in that cell, and its energies at those charges are given the same changes. A still larger cell might move a level by up to as much again, either way. Any other charge takes the change of the nearest one that was repeated.", "As the Fermi level rises through the gap, the defect's charge seems to go from +2 to 0, then −2. (+2/0) isn't settled, and came out 3.00 eV above the valence-band top and 3.55 eV below the conduction-band bottom. It takes more than one electron at once (negative U), and there the charge +1 lies 0.15 eV higher. (0/−2) lies 5.86 eV above the valence-band top and 0.68 eV below the conduction-band bottom. It takes more than one electron at once (negative U), and there the charge −1 lies 0.42 eV higher.", "Counting from the valence-band top, the study from r²SCAN's energies, in HSE06's gap of 5.8 eV, has (+2/+1) at 1.68 eV; (+1/0) at 2.02 eV; (0/−2) at 5.56 eV. That puts (+2/+1) 4.11 eV, (+1/0) 3.77 eV and (0/−2) 0.23 eV below HSE06's conduction-band bottom.", "At a charge of +2, with two unpaired electrons and 77% of the atoms' spin on one Ni, it has 4 B at 1.80 Å and 6 N at 1.90 Å. At a charge of 0, it has 4 N at 1.69 to 2.04 Å and 3 B at 1.75 to 1.90 Å. At a charge of −2, it has 4 N at 1.78 to 1.93 Å and 1 B at 1.80 Å, and one B atom has moved 2.1 Å away from it.", "The defect's own relaxation in DD-RSH-CAM gained 0.58 eV at +4, 0.10 eV at +3, 0.03 eV at +2, 0.05 eV at +1, 0.10 eV at 0, 0.07 eV at −1 and 0.03 eV at −2.", "The following capture's numbers are only for information, and aren't settled, since one of its two states isn't counted as stable. At a charge of +2 the defect can capture an electron from the conduction-band bottom, which frees 3.39 eV. Its luminescence isn't settled, since with the atoms held the charge of +1 came out below its relaxed state, so these numbers are only for information. The relaxation is −0.18 eV within the cell, and 0.01 eV with the correction for its size, which would put the emission's peak at 3.38 eV. This capture is at the level (+2/+1), 3.15 eV above the valence-band top and 3.39 eV below the conduction-band bottom. That isn't among the levels above, since the state at a charge of +1 misses being stable by 0.15 eV where it comes nearest. In that state, with one unpaired electron and 60% of the atoms' spin on one Ni, it has 3 N at 1.60 to 1.80 Å and 2 B at 1.80 Å.", "Where Ni has a partly filled d or f shell, its levels are less sure, since its starting structures and spins come mostly from semilocal functionals, and a hybrid too can misplace such a shell."]}, "run_times": ["HSE06 single point, with a search for lower states, in our DFT code, 2 runs (128 to 129 atoms): 125 to 197 s each on 8 vCPUs (AMD EPYC, Intel Xeon).", "HSE06 relaxation, with a search for lower states, in our DFT code, 10 runs (128 to 129 atoms): 89 to 1,104 s each on 8 vCPUs (AMD EPYC, Intel Xeon).", "HSE06 band edges of the host in our DFT code (2 atoms): 5 s on 16 vCPUs (AMD EPYC).", "DD-RSH-CAM single point, with a search for lower states, in our DFT code, 2 runs (128 to 129 atoms): 286 to 3,688 s each on 8 vCPUs (Intel Xeon).", "DD-RSH-CAM relaxation, with a search for lower states, in our DFT code, 9 runs (128 to 129 atoms): 183 to 4,262 s each on 8 vCPUs (AMD EPYC, Intel Xeon).", "DD-RSH-CAM band edges of the host in our DFT code (2 atoms): 8 s on 16 vCPUs (AMD EPYC).", "HSE06 relaxation, with a search for lower states, in our DFT code (129 atoms): 24 s on one H100.", "DD-RSH-CAM relaxation, with a search for lower states, in our DFT code (129 atoms): 67 s on one H100.", "HSE06 single point of a reference in our DFT code (1 atoms): 205 s on 8 vCPUs (Intel Xeon).", "r²SCAN single point, with a search for lower states, in our DFT code, 5 runs (128 to 129 atoms): 55 to 258 s each on 8 vCPUs (AMD EPYC, AMD EPYC 9755, Intel Xeon).", "r²SCAN single point of a reference in our DFT code (1 atoms): 12 s on 8 vCPUs (Intel Xeon).", "G₀W₀ of the host in our DFT code (2 atoms): 7 s on 16 vCPUs (AMD EPYC).", "G₀W₀ of a doped supercell in our DFT code, 2 runs (129 atoms): 39 to 49 s each on 16 vCPUs (AMD EPYC)."]}